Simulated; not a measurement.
{"formula": "Ag2PbGeF8", "space_group": "P2/m", "property": "band gap", "method": {"name": "HSE06, without phonons or spin–orbit coupling, but for the values that name the coupling", "program": "dft", "known_error": "In our tests on ten halides of Tl or Pb, HSE06 without spin–orbit coupling missed the measured gap by 0.3 eV on average, either way."}, "notes": ["The change that spin–orbit coupling makes to the gap is from HSE06 made self-consistent with it.", "In our tests on five halides of Tl or Pb, HSE06's gap with the coupling was 0.4 to 1.0 eV narrower than the measured one.", "Coordinates of k are in the reciprocal axes of the conventional cell."], "values": {"band_gap_eV": 3.79, "gap_type": "indirect", "valence_top_at": "Γ", "conduction_bottom_at": "zone-boundary point k = (0, 0, 0.5)", "least_direct_gap_eV": 3.87, "least_direct_gap_at": "zone-boundary point k = (0, 0, 0.5)", "band_gap_with_spin_orbit_eV": 3.54, "least_direct_gap_with_spin_orbit_eV": 3.61}, "structure": {"cell": {"a": 4.388, "b": 7.346, "c": 5.525, "beta": 98.11}, "sites": [["Ag", "2i", 0, 0.2559, 0], ["Pb", "1g", 0.5, 0, 0.5], ["Ge", "1h", 0.5, 0.5, 0.5], ["F", "2m", -0.0193, 0, 0.2557], ["F", "2n", 0.1425, 0.5, 0.2999], ["F", "4o", 0.3795, 0.3185, 0.6897]], "relaxed_in": "r²SCAN", "starting_structure": "a calculated one from the Alexandria database"}, "ground_state": {"method": "r²SCAN", "program": "dft", "energy_above_hull_meV_per_atom": 51, "band_gap_eV": 2.38, "band_gap_with_spin_orbit_eV": 2.14, "magnetic_order": "none"}, "run_times": {"this_property": ["HSE06 single point with band energies, 2 runs (12 atoms): 15 s (24 k-points, bands at 1 k-point) and 23 s (48 k-points, bands at 4 k-points) on 16 vCPUs (Intel Xeon).", "HSE06+SOC single point with band energies (12 atoms, 24 k-points, bands at 1 k-point): 38 s on 16 vCPUs (Intel Xeon).", "Together these used 20 vCPU-minutes."]}}